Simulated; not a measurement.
{"formula": "La2Ag6Zn3", "space_group": "P-62m", "property": "optical response and colour of a metal", "method": {"name": "r²SCAN", "program": "dft", "known_error": "In our tests on 21 metals, its reflectance near 633 nm missed the measured one by 4 percentage points in the median, but by 19 to 28 in copper, TiN and AuAl₂, and in an earlier test by 38 in VN."}, "notes": ["The spectrum is that of independent particles, without local fields or spin–orbit coupling. The free electrons' damping isn't calculated, but taken as 0.1 eV. The transitions between bands are smeared by 0.1 eV, and their lifetimes, which would smooth peaks and dips, are left out.", "A reflectance is a flat surface's at normal incidence, and the colour is that of its mirror reflection in daylight. They and ε are means over polarisations. The film is free-standing and has that mean ε, and the sunlight is AM1.5G. The sphere is far smaller than the wavelength, and a value for a range is a mean over photon energy.", "r²SCAN puts the filled d bands of Ag too high, so any transitions from them begin too low, in a true metal by some tenths of an eV. r²SCAN misplaces the f levels of La, so the transitions from or to them are unreliable.", "The lowest plasmon is taken as the first energy at which ε₁ rises through zero with an ε₂ under 2, or under 5 if that zero is sharp. The strongest peak of energy loss can lie far higher. Over 8 eV ε₁ often grazes zero, so the plasmon can be many eV wide, and another zero could have counted. Its energy hasn't been tested against measurement."], "structure": {"cell": {"a": 7.852, "c": 4.36}, "sites": [["La", "2c", "1/3", "2/3", 0], ["Ag", "3f", 0.2042, 0, 0], ["Ag", "3g", 0.719, 0, 0.5], ["Zn", "3g", 0.3858, 0, 0.5]], "relaxed_in": "r²SCAN", "starting_structure": "a calculated one from the Alexandria database"}, "values": {"unscreened_plasma_energy_of_free_electrons_eV": 3.55, "least_unscreened_plasma_energy_over_polarisations_eV": 3.02, "polarisation_of_plasmon_and_onset": "along c", "lowest_plasmon_eV": 9.09, "interband_onset_eV": null, "reflectance_percent": {"450 nm": 57, "550 nm": 63, "633 nm": 67, "650 nm": 69}, "permittivity_at_633_nm": {"ε1": -11, "ε2": 13}, "interband_ε2": {"0.5 eV": 94, "0.75 eV": 51, "1 eV": 52, "1.25 eV": 34, "1.5 eV": 24, "2 eV": 13, "3 eV": 7.7, "5 eV": 6.4}, "plasmonic_quality_−ε1/ε2_at_633_nm": 0.81, "colour_CIELAB": {"L*": 83, "a*": 2, "b*": 6, "C*": 6}, "sunlight_absorbed_by_an_opaque_piece_percent": 32, "daylight_through_a_10_nm_film_percent": 33, "width_of_hyperbolic_range_eV": 0.0, "absorption_of_a_small_sphere_in_water_um2_per_um3": {"400 to 700 nm": 25, "700 to 1350 nm": 4.1}, "mean_interband_ε2_from_800_to_2500_nm": 46}, "ground_state": {"method": "r²SCAN", "program": "dft", "energy_above_hull_meV_per_atom": 69, "magnetic_order": "none"}, "notes_on_the_results": {"notes": ["The free electrons' plasma energy is 3.55 eV (3.0 across c and 4.4 along c). The plasmon is given for light polarised along c, where the crystal conducts best. With the transitions between bands, the lowest plasmon lies at 9.09 eV, where that polarisation's ε₁ rises through zero and ε₂, with the free electrons' part, is 1.3. By axis, the lowest plasmons are: 3.99 eV across c and none under 8 eV along c.", "Up to 8 eV, the mean ε₂ of the transitions between bands has a local peak of 6.4 at 4.9 eV. For light polarised along c, the ε₂ of the transitions between bands is already over 1 at 0.3 eV, the lowest energy that is looked at, so no onset is given. A clear window, in which it stays under 1 just above the plasmon, is looked for only where the plasmon lies under 5 eV.", "Between 0.5 and 5 eV, a small sphere of it in water absorbs with its most prominent peak at 3.68 eV, where its cross-section for each volume is 87 μm² per μm³ and ε is −2.6 + 3.7i. The sphere's plasmon needs ε₁ near −3.5 and a small ε₂.", "From 3.99 eV to 4.86 eV, ε₁ is negative for one polarisation and positive for another. But to count as hyperbolic it has to be larger in size than ε₂ in both, and no such range is 0.05 eV wide. Within that stretch it comes nearest at 4.16 eV, where ε is 1.2 + 4.8i across c and −1.6 + 5.3i along c."]}, "run_times": {"this_property": ["r²SCAN single point with independent-particle optics (11 atoms, 360 k-points, 179 bands, k·p interpolation between the k-points): 3.4 min on 4 vCPUs (Intel Xeon)."]}}